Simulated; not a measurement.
{"formula": "PdRhTiSe4", "space_group": "Cm", "property": "plasma frequency and Fermi velocity", "method": {"name": "r²SCAN", "program": "The DFT code and BoltzTraP2 26.3.1", "known_error": "In our tests on 28 metals, its plasma frequencies missed the measured ones by 13% in the median and were mostly too high, most of all in the magnets Fe and FeSn, at 1.7 and 2.6 times the measured."}, "notes": ["BoltzTraP2 interpolated the bands from 1132 irreducible k-points. The sums over the Fermi surface are at 300 K, without spin–orbit coupling. The plasma frequency is Drude's, unscreened. All electrons are taken to have one mean free path λ, which isn't calculated. Correlations that make electrons heavier are left out."], "structure": {"cell": {"a": 13.457, "b": 3.64, "c": 6.16, "beta": 115.98}, "sites": [["Pd", "2a", 0, 0, 0], ["Rh", "2a", 0.2617, 0, 0.3017], ["Ti", "2a", 0.7513, 0, 0.696], ["Se", "2a", 0.1187, 0, 0.4617], ["Se", "2a", 0.3574, 0, 0.0249], ["Se", "2a", 0.6499, 0, 0.0024], ["Se", "2a", 0.8913, 0, 0.5456]], "relaxed_in": "r²SCAN", "starting_structure": "a calculated one from the Open Quantum Materials Database"}, "values": {"plasma_frequency_eV": 2.7, "rms_fermi_velocity_1e5_m_per_s": 3.17, "resistivity_times_mean_free_path_1e-16_ohm_m2": 23.4, "lowest_plasma_frequency_eV": 2.04, "highest_plasma_frequency_eV": 3.06, "resistivity_times_mean_free_path_along_best_axis_1e-16_ohm_m2": 20.1, "resistivity_times_mean_free_path_along_worst_axis_1e-16_ohm_m2": 33.7}, "ground_state": {"method": "r²SCAN", "program": "dft", "energy_above_hull_meV_per_atom": 10, "magnetic_order": "none"}, "notes_on_the_results": {"notes": ["The plasma frequency is 3.06 eV at 4° from a, 2.88 along b and 2.04 at 4° from the normal to the ab plane, with a root mean square of 2.70. On their own k-mesh, these sums have 0.54 states per eV and atom at the Fermi level.", "The resistivity times λ is 20.1 × 10⁻¹⁶ Ω m² along a, 20.5 along b and 33.7 normal to the ab plane, with a harmonic mean of 23.4."]}, "run_times": {"this_property": ["r²SCAN single point with band energies, 5 runs (7 atoms, 384 k-points): from 16 s (bands at 180 k-points) to 35 s (bands at 1,132 k-points) on 16 vCPUs (AMD EPYC), summing to 1.7 min.", "BoltzTraP2, band interpolation and Boltzmann transport, 3 runs (7 atoms, 3 bands): from 3 s (180 irreducible k-points) to 5 s (1,132 irreducible k-points) on 4 vCPUs (AMD EPYC), summing to 11 s.", "Together these used 28 vCPU-minutes."]}}